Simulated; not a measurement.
{"formula": "Y2NBr2Cl", "space_group": "C2/m", "property": "refractive index and optical absorption", "method": {"name": "r²SCAN+rVV10 by independent particles, moved to HSE06's gap, without excitons, local fields, phonons or spin–orbit coupling", "program": "dft", "known_error": "In our tests on 54 crystals with direct gaps over 1.2 eV, it missed the refractive index measured below the gap by 3% on average, while Abbe numbers were about a quarter too high, and absorption near the edge was often only half the measured."}, "notes": ["The onsets share the error of HSE06's gap. In our tests on 150 semiconductors to which it gave 1 to 4 eV, HSE06 missed the measured gap by 0.3 eV on average, and was up to about 1 eV too narrow in ionic ones.", "Coordinates of k are in the reciprocal axes of the conventional cell.", "The remaining notes are on the crystal's structure and ground state.", "The gap of a halide in r²SCAN+rVV10 is typically 25 to 35% too narrow, by our tests."], "caution": "The crystal's structure or ground state is in some doubt; see the notes after the results.", "values": {"refractive_index_at_long_wavelengths": 2.06, "electronic_permittivity": 4.25, "refractive_index_at_589_nm": 2.12, "refractive_index_at_589_nm_by_polarisation": {"at 18° from a": 2.09, "along b": 2.13, "at 47° from c": 2.15}, "birefringence_at_long_wavelengths": 0.059, "birefringence_at_589_nm": 0.069, "abbe_number": 24, "onset_of_direct_absorption_at_1_per_μm_eV": 3.59, "onset_above_band_gap_eV": 0.66, "onset_of_direct_absorption_at_10_per_μm_eV": 4.83, "direct_absorption_at_589_nm_per_μm": 0, "efficiency_of_an_ideal_solar_cell_0.5_μm_thick_by_direct_absorption_percent": 0.7}, "structure": {"cell": {"a": 15.981, "b": 3.851, "c": 10.578, "beta": 118.97}, "sites": [["Y", "4i", 0.0862, 0, 0.4533], ["Y", "4i", 0.367, 0, 0.2128], ["N", "4i", 0.0733, 0, 0.6551], ["Br", "4i", 0.16, 0, 0.0224], ["Br", "4i", 0.4441, 0, 0.7674], ["Cl", "4i", 0.2811, 0, 0.3931]], "relaxed_in": "r²SCAN+rVV10", "starting_structure": "a calculated one from the Open Quantum Materials Database"}, "ground_state": {"method": "r²SCAN+rVV10", "program": "dft", "energy_above_hull_meV_per_atom": 0, "magnetic_order": "none"}, "notes_on_the_results": {"notes": ["Every transition is moved up by 0.74 eV, which makes the least direct gap 3.52 eV, as in HSE06. The band gap in HSE06 is 2.93 eV, and without phonons nothing is absorbed between the two.", "The transition across r²SCAN+rVV10's least direct gap, at a point near k = (0.5, 0, −0.01), is weak: its Kane energy 2|p|²/m is 0.08 eV, as a mean over polarisations. The first transition at that point whose mean Kane energy is 1 eV or more lies 2.30 eV higher.", "Some polarisation reaches 1 per μm at 3.53 eV, and at 3.81 eV all of them do, a spread of 0.28 eV. The first polarisation lies nearly perpendicular to the bc plane and the last nearly perpendicular to the ab plane, 62° apart. In between, the strongest absorption falls back to 1.6 per μm, at 3.80 eV.", "Up to 11 eV, the mean ε₂, smoothed by 0.1 eV, has a peak of 6.7 at 9.0 eV.", "Sunlight (AM1.5G) offers 2.2 mA/cm² above the band gap of 2.93 eV, of which a film 500 nm thick on a mirror, with no reflection at its front, absorbs 0.3 by direct transitions. With only the radiative loss of a perfect absorber with that gap, a film's efficiency would be 0.7%. With so indirect a gap a real film also absorbs with a phonon's help, as silicon does, and could be far more efficient.", "The remaining notes are on the crystal's structure and ground state.", "The crystal's strongest bonds, judged by their lengths, formed layers before its relaxation, and now form a three-dimensional network."]}, "run_times": {"this_property": ["HSE06 single point with band energies (12 atoms, 36 k-points, bands at 5 k-points): 19 s on 16 vCPUs (Intel Xeon).", "r²SCAN+rVV10 single point with independent-particle optics (12 atoms, 60 k-points, 15-point k-mesh for the optics, 121 bands, k·p interpolation between the k-points): 43 s on 4 vCPUs (AMD EPYC).", "r²SCAN+rVV10 single point with independent-particle optics (12 atoms, 60 k-points, 1 k-point for the optics, 44 empty bands): 21 s on 4 vCPUs (AMD EPYC).", "Together these used 9.3 vCPU-minutes."]}}